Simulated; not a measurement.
{"formula": "LiSr2CuAs2", "space_group": "P-6m2", "property": "Bader charges", "method": {"name": "r²SCAN, with Bader's analysis of the density", "program": "our DFT code", "known_error": "In our tests on over 100 crystals, our DFT code's and VASP's mean charges of an element differed by 0.01 e in the median, and by about 0.3 e at most, in perchlorates, where our DFT code's match a calculation with all the electrons."}, "notes": ["Sites are numbered by element in the order of the structure's list, and are given only where an element's atoms differ by 0.05 e or more.", "A Bader charge is not an oxidation state: in a salt it's usually smaller, and in an alloy it also counts how the atoms share the space.", "Our own script averages the atoms' charges, and gives any maximum of the density on a bond between two like atoms of a non-metal or metalloid to those atoms."], "structure": {"cell": {"a": 4.347, "c": 8.392}, "sites": [["Li", "1a", 0, 0, 0], ["Sr", "2h", "1/3", "2/3", 0.2503], ["Cu", "1f", "2/3", "1/3", 0.5], ["As", "1b", 0, 0, 0.5], ["As", "1e", "2/3", "1/3", 0]], "relaxed_in": "r²SCAN", "starting_structure": "a calculated one from the Open Quantum Materials Database"}, "values": {"mean_charges_e": {"Li": 0.84, "Sr": 1.41, "Cu": -0.1, "As": -1.78}, "charges_of_unlike_sites_e": {"As1": -1.35, "As2": -2.21}, "mean_basin_volumes_Å3": {"Li": 3.7, "Sr": 19.6, "Cu": 18.6, "As": 37.9}}, "ground_state": {"method": "r²SCAN", "program": "our DFT code", "energy_above_hull_meV_per_atom": 15, "magnetic_order": "none"}, "notes_on_the_results": {"notes": ["The remaining notes are on the crystal's structure and ground state.", "At its size, the gap in r²SCAN is typically 20 to 40% too narrow, by our tests, and can be under half the real one."]}, "run_times": {"this_property": ["Our DFT code, r²SCAN single point with Bader charges (6 atoms, 405 k-points): 7 s on 4 vCPUs (AMD EPYC)."]}}